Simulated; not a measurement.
{"formula": "Pd7In2Ga2", "space_group": "P-1", "property": "plasma frequency and Fermi velocity", "method": {"name": "r²SCAN", "program": "The DFT code and BoltzTraP2 26.3.1", "known_error": "In our tests on 28 metals, its plasma frequencies missed the measured ones by 13% in the median and were mostly too high, most of all in the magnets Fe and FeSn, at 1.7 and 2.6 times the measured."}, "notes": ["BoltzTraP2 interpolated the bands from 4790 irreducible k-points. The sums over the Fermi surface are at 300 K, without spin–orbit coupling. The plasma frequency is Drude's, unscreened. All electrons are taken to have one mean free path λ, which isn't calculated. Correlations that make electrons heavier are left out."], "values": {"plasma_frequency_eV": 4.75, "rms_fermi_velocity_1e5_m_per_s": 6.29, "resistivity_times_mean_free_path_1e-16_ohm_m2": 14.6, "lowest_plasma_frequency_eV": 4.04, "highest_plasma_frequency_eV": 5.31, "resistivity_times_mean_free_path_along_best_axis_1e-16_ohm_m2": 12.2, "resistivity_times_mean_free_path_along_worst_axis_1e-16_ohm_m2": 19.0}, "structure": {"cell": {"a": 4.642, "b": 6.601, "c": 6.823, "alpha": 113, "beta": 106.89, "gamma": 97.23}, "sites": [["Pd", "1a", 0, 0, 0], ["Pd", "2i", 0.2552, 0.4575, 0.2924], ["Pd", "2i", 0.2625, 0.128, 0.4907], ["Pd", "2i", 0.3853, 0.6942, 0.0331], ["In", "2i", 0.3073, 0.8124, 0.6961], ["Ga", "2i", 0.0425, 0.2788, 0.8129]], "relaxed_in": "r²SCAN", "starting_structure": "a calculated one from the Alexandria database"}, "ground_state": {"method": "r²SCAN", "program": "dft", "energy_above_hull_meV_per_atom": 66, "magnetic_order": "none"}, "notes_on_the_results": {"notes": ["The plasma frequency is 5.31 eV at 10° from [10−1], 4.82 at 13° from [101] and 4.04 at 3° from the normal to the ac plane, with a root mean square of 4.75. On their own k-mesh, these sums have 0.35 states per eV and atom at the Fermi level.", "The resistivity times λ is 12.2 × 10⁻¹⁶ Ω m² at 7° from [10−1], 14.0 at 21° from [101] and 19.0 at 8° from the normal to the ac plane, with a harmonic mean of 14.6."]}, "run_times": {"this_property": ["r²SCAN single point with band energies, 12 runs (11 atoms, 288 k-points): from 17 s (bands at 212 k-points) to 50 s (bands at 842 k-points) on 16 vCPUs (Intel Xeon), summing to 7.0 min.", "BoltzTraP2, band interpolation and Boltzmann transport, 3 runs (11 atoms, 7 bands): from 4 s (212 irreducible k-points) to 13 s (1,684 irreducible k-points) on 4 vCPUs (AMD EPYC), summing to 23 s.", "BoltzTraP2, band interpolation and Boltzmann transport (11 atoms, 7 bands, 4,790 irreducible k-points): 47 s on 32 vCPUs (Intel Xeon).", "Together these used 2.3 vCPU-hours."]}}